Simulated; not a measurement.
{"formula": "Rb5RuO4", "space_group": "P4/nmm", "property": "magnetic ground state among collinear orders", "method": {"name": "r²SCAN+rVV10", "program": "dft", "known_error": "On oxides and halides that come out as metals without a U in our tests, it told rightly whether a magnet has a net moment or is an antiferromagnet in 25 of 44, and gave moments to 32 of 38 that have no magnetic order. Its competing phases and elements may have used any of our builds. Put on one zero, their energies agreed within 0.13 meV per atom in nine of ten, but about one magnetic run in fifty ended in another state."}, "notes": ["The moments are spins alone, and a site's is that within a sphere whose radius is about 0.4 of its atom's shortest bond. That holds only a third to three quarters of a 4d or 5d ion's spin.", "Without a U, r²SCAN+rVV10 can turn an insulating oxide or halide with moments into a metal.", "r²SCAN+rVV10 can give a metal moments that are too large, or that the real one lacks, and can choose the wrong order."], "caution": "Some of these results are doubtful; see the notes after them.", "structure": {"origin_choice": 2, "cell": {"a": 8.961, "c": 8.421}, "sites": [["Rb", "2c", 0.25, 0.25, 0.1125], ["Rb", "8j", 0.0189, 0.0189, 0.8022], ["Ru", "2a", 0.75, 0.25, 0], ["O", "8i", 0.25, 0.5383, 0.0127]], "relaxed_in": "r²SCAN+rVV10", "starting_structure": "a calculated one from the Alexandria database"}, "values": {"magnetic_order": "antiferromagnetic", "kind_of_order_is_decided_in_this_method": false, "net_moment_μB_per_formula_unit": 0.0, "site_moments_μB": {"Ru": [1.12, -1.12], "O": [0.13, -0.13]}, "list_of_orders": [{"order": "parallel spins", "energy_meV_per_magnetic_atom": 0}, {"order": "the ground state's order (spins opposed in none of the Ru–Ru pairs at 6.34 Å and all at 8.46 Å)", "energy_meV_per_magnetic_atom": 5.3}, {"order": "spins opposed in half of the Ru–Ru pairs at 6.34 Å and all at 8.46 Å", "energy_meV_per_magnetic_atom": 13.5}, {"order": "spins opposed in all of the Ru–Ru pairs at 6.34 Å and none at 8.46 Å", "energy_meV_per_magnetic_atom": 21}]}, "ground_state": {"method": "r²SCAN+rVV10", "program": "dft", "energy_above_hull_meV_per_atom": 54}, "notes_on_the_results": {"notes": ["By their coarse meshes of k-points, the list's energies can be several meV off.", "The magnetic order is undecided, since the lowest states are too close to rank with confidence. One of them has a net moment of 3.0 μB per formula unit, and the values are for another. Spins are parallel out to 6.34 Å, and opposed in all of the Ru–Ru pairs at 8.42 Å and in none at 8.96 Å. The spins form alternating (001) layers, 8.4 Å apart.", "This is the lowest state found from ten collinear starts. The list's distances and energies, per Ru, are from rougher runs with fewer k-points, on the structure relaxed from parallel spins. With the two compared states relaxed and with the full k-points, this state lies 3.8 meV per Ru below parallel spins. The list leaves out further states, from +21 up.", "The ground state leaves out spin–orbit coupling, which is strong on Ru, and can change or remove the moments, and with them the order and any gap."]}}